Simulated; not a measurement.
{"material": "amorphous SiO₂/largely crystalline HfO₂ with an oxide layer of Zr, at 3.6×10¹⁴ cations/cm²", "family": "thinner and thicker dipole layers between amorphous silica and largely crystalline hafnia", "design": {"dopant": "Zr", "codopant": null, "share": 50, "cations": 4}, "added_cations_1e14_per_cm2": {"Zr": 3.63}, "method": "Learned potentials made this structure. NEP89 quenched the two films, and PET-MAD relaxed them, and then, with every mass set to 25 u, melted the middle of the stack at 5000 K, held it at 3200 K for 4.5 ps, cooled it to 1400 K in 9 ps and then to 100 K, and relaxed it. r²SCAN at 500 eV (PAW, Γ point, dipole correction) then relaxed it for up to 12 steps, towards 0.12 eV/Å. Atoms tagged 0 stayed where the potentials put them, and those tagged 2 moved as one body. The undoped stacks' and crystalline oxides' values were calculated beforehand in the DFT code, with the same PAW files. A threshold shift is the vacuum step of a blank, which is the same stack with a layer of HfO₂, less this stack's. The blank's layer has as many cations as this one. What HSE06 adds to the blank is taken from a blank with eight. No cell was tested for whether bonds still join the silica to the hafnia.", "check_against_measurements": "At this dose the method failed its check. With La, Al and Y, mean shifts from the blank were 0.165 V off, where predicting no shift gives 0.166, though the three came out in the measured order. From the stack with no layer, which wasn't the check's zero, they were 0.05 V off. The measured values were interpolated or scaled from other doses, and the other elements and quantities are unchecked at this one. No measured shift was compared for Zr.", "limits": "There is no silicon channel, gate metal or fixed charge, and the layer was put at the interface by hand. The potentials have no explicit long-range electrostatics. PET-MAD's energies favour large dipoles more than r²SCAN's do, so it probably exaggerates differences between layers. The slab's free faces can set its gap. The melt's height is fixed by an assumed volume for each oxide, which the added thickness mostly repeats.", "note": "This is one small glass. Its step scatters from glass to glass by 0.6 to 1.2 V, depending on the layer, so only the mean of many is a prediction. A state's shares are as the DFT code divides it among the atoms, and another division would give other shares.", "zero_of_the_shifts": "The blank only adds HfO₂ to HfO₂, which should shift nothing, yet its vacuum step lies 0.21 ± 0.05 V from that of the stack with no layer, for an unknown cause. So the zero of these shifts is unsure by about that much, and those from the blank were mostly more negative than the measured ones. This layer's mean shift is negative from the blank and positive from the stack with no layer, so the calculation doesn't show which way it moves a threshold.", "threshold_shift_of_all_cells_V": {"mean": -0.005, "standard_error": 0.066, "cells": 126, "mean_from_the_stack_with_no_layer": 0.207}, "r2SCAN": {"vacuum_step_hafnia_less_silica_eV": -0.868, "slab_gap_eV": 3.611, "highest_filled_state_shares": {"O": 0.96, "Si": 0.0, "Hf": 0.04, "Zr": 0.0}, "lowest_empty_state_shares": {"O": 0.34, "Si": 0.0, "Hf": 0.21, "Zr": 0.44}, "threshold_shift_V": -1.051, "largest_force_left_eV_per_angstrom": 0.102, "dopants": {"Zr": {"effective_coordination_number": 4.81, "oxygen_bond_angstrom": 2.037, "share_of_its_oxygens_on_Si": 0.28, "share_of_its_oxygens_on_Hf": 0.78}}, "Si_O_Si_bridges": 40, "oxygens_on_one_Si": 16, "O_O_bonds": 0}, "structure_from_the_learned_potentials": {"cell_angstrom": [10.5, 10.5, 28.0], "elements": "O O O O O O O O Si O Si O O O Si O Si O O Si O Si O O Si Si Si O O O Si O O O Si O Si O O O Si O O O O O O O O Si Si Si Si O Si O O O O Si O O Si O Si O Si O O O Si Si Hf O O Hf Hf O O O O Hf O O O O O Hf O Hf O O O O Hf O O Hf O Hf O Hf O O O O O O Hf O O O O Hf Hf Hf O Hf O O Hf O O O Hf O Hf O O O Hf Hf O O Hf O Hf O O O Hf O Hf O O Zr O O O Zr Zr O O O Zr O", "tags": "001010101101101100101000000111100101010101101000101000101111001110101011212122221212212111121121211212122211222212112122112122122122112111121211111111111111", "positions_angstrom": [[5.346, 7.885, 5.557], [6.791, 5.822, 5.958], [7.29, 9.778, 12.216], [0.037, 2.566, 6.773], [6.239, 5.755, 12.256], [3.437, 4.273, 8.192], [8.173, 5.316, 14.157], [1.665, 0.792, 5.805], [3.054, 9.407, 12.839], [7.826, 1.277, 10.609], [1.586, 2.216, 6.567], [7.251, 5.161, 9.934], [1.579, 9.771, 9.971], [2.336, 8.826, 7.303], [8.274, 0.325, 9.37], [1.891, 3.623, 10.061], [7.77, 0.373, 6.406], [4.191, 5.452, 5.933], [3.881, 8.739, 14.04], [1.474, 7.513, 7.78], [5.635, 1.583, 11.942], [8.383, 5.905, 6.227], [7.542, 0.557, 8.001], [5.347, 9.317, 7.753], [9.937, 8.491, 6.017], [5.214, 8.133, 8.868], [2.143, 9.734, 5.942], [5.696, 8.688, 16.408], [0.584, 7.977, 14.388], [3.887, 8.583, 9.636], [0.224, 10.414, 10.512], [5.153, 6.782, 7.953], [8.458, 3.424, 8.092], [3.061, 2.272, 12.522], [2.932, 2.97, 9.007], [3.784, 10.416, 11.796], [5.375, 6.476, 6.356], [8.177, 7.283, 11.498], [8.534, 5.994, 7.852], [2.521, 8.217, 11.85], [9.028, 3.075, 6.594], [8.107, 3.114, 16.068], [9.771, 4.84, 9.942], [8.937, 9.77, 6.106], [2.615, 6.216, 14.545], [9.098, 7.178, 5.48], [3.725, 9.862, 5.501], [1.899, 6.135, 7.0], [9.882, 0.414, 9.218], [8.52, 4.809, 8.962], [6.906, 6.398, 10.919], [2.922, 4.879, 6.761], [5.168, 9.394, 6.125], [10.449, 7.977, 7.471], [8.302, 8.875, 11.276], [0.84, 8.941, 5.238], [6.057, 7.54, 10.141], [0.341, 3.505, 12.811], [7.915, 9.287, 9.754], [4.82, 3.949, 15.689], [6.382, 10.398, 5.692], [2.355, 1.893, 7.953], [2.434, 8.434, 10.249], [3.942, 2.085, 9.984], [7.095, 0.923, 12.026], [8.192, 1.866, 5.898], [4.074, 1.511, 11.519], [2.261, 3.598, 5.969], [1.692, 7.248, 9.385], [8.988, 4.465, 5.742], [1.113, 6.546, 13.918], [6.625, 5.575, 13.83], [3.916, 2.438, 22.337], [6.558, 0.774, 19.096], [2.627, 4.191, 22.707], [3.638, 1.52, 16.788], [1.25, 4.19, 21.237], [0.128, 9.44, 20.94], [7.908, 5.933, 20.746], [7.902, 9.435, 20.746], [10.439, 1.184, 14.692], [3.912, 9.438, 22.338], [0.969, 6.199, 12.371], [5.381, 5.939, 20.939], [5.066, 7.688, 22.758], [9.152, 1.66, 18.06], [2.654, 9.438, 20.754], [9.169, 4.777, 15.853], [3.431, 3.114, 15.263], [2.001, 4.62, 15.975], [4.116, 10.492, 18.096], [7.872, 7.687, 22.698], [7.997, 9.186, 17.652], [1.832, 10.257, 13.544], [1.249, 7.691, 21.239], [6.83, 4.196, 18.884], [2.621, 0.688, 22.709], [2.272, 9.433, 18.096], [1.149, 7.972, 19.14], [3.918, 5.938, 22.335], [9.243, 7.347, 19.018], [6.501, 4.189, 21.232], [0.365, 5.388, 14.852], [10.313, 7.691, 22.762], [5.068, 4.188, 22.76], [2.624, 7.691, 22.71], [0.524, 1.183, 11.42], [2.192, 0.183, 16.296], [9.161, 9.438, 22.33], [2.658, 5.942, 20.754], [0.13, 2.44, 20.941], [5.377, 9.44, 20.942], [2.474, 2.66, 17.703], [9.163, 2.439, 22.331], [6.02, 9.534, 18.248], [1.212, 1.786, 13.093], [5.064, 0.689, 22.762], [0.504, 2.433, 18.307], [7.871, 0.691, 22.695], [10.311, 0.689, 22.759], [0.548, 9.785, 15.19], [0.889, 4.158, 19.219], [7.874, 4.191, 22.708], [0.268, 9.25, 17.152], [6.494, 0.69, 21.23], [7.904, 2.447, 20.747], [9.672, 9.269, 18.823], [0.133, 5.941, 20.946], [10.315, 4.187, 22.761], [0.981, 0.493, 19.031], [1.247, 0.69, 21.237], [9.162, 5.937, 22.333], [7.76, 1.556, 13.35], [7.984, 6.508, 16.561], [6.497, 7.69, 21.229], [6.327, 7.663, 19.059], [4.167, 7.382, 15.466], [6.147, 6.965, 14.6], [6.901, 0.788, 16.468], [2.656, 2.436, 20.755], [0.369, 6.034, 18.73], [5.378, 2.44, 20.941], [7.252, 2.307, 17.96], [3.147, 8.114, 16.961], [5.352, 2.872, 16.808], [8.355, 1.247, 15.168], [0.363, 3.463, 16.462], [9.296, 5.007, 17.93], [9.852, 9.359, 11.432], [7.535, 8.273, 15.768], [0.682, 4.6, 11.239], [1.589, 5.965, 17.255], [4.213, 5.333, 16.297], [5.768, 4.31, 14.441], [7.587, 6.044, 18.613], [8.871, 9.633, 15.06]]}, "structure_after_r2SCAN": {"cell_angstrom": [10.5, 10.5, 28.0], "elements": "O O O O O O O O Si O Si O O O Si O Si O O Si O Si O O Si Si Si O O O Si O O O Si O Si O O O Si O O O O O O O O Si Si Si Si O Si O O O O Si O O Si O Si O Si O O O Si Si Hf O O Hf Hf O O O O Hf O O O O O Hf O Hf O O O O Hf O O Hf O Hf O Hf O O O O O O Hf O O O O Hf Hf Hf O Hf O O Hf O O O Hf O Hf O O O Hf Hf O O Hf O Hf O O O Hf O Hf O O Zr O O O Zr Zr O O O Zr O", "tags": "001010101101101100101000000111100101010101101000101000101111001110101011212122221212212111121121211212122211222212112122112122122122112111121211111111111111", "positions_angstrom": [[5.346, 7.885, 5.557], [6.791, 5.822, 5.958], [7.382, 9.88, 12.231], [0.037, 2.566, 6.773], [6.354, 5.83, 12.238], [3.437, 4.273, 8.192], [8.469, 5.536, 14.028], [1.665, 0.792, 5.805], [3.226, 9.566, 12.751], [7.897, 1.354, 10.582], [1.586, 2.216, 6.567], [7.272, 5.192, 9.932], [1.612, 9.82, 9.917], [2.336, 8.826, 7.303], [8.314, 0.379, 9.354], [1.888, 3.61, 10.06], [7.77, 0.373, 6.406], [4.191, 5.452, 5.933], [4.125, 8.925, 13.909], [1.474, 7.513, 7.78], [5.754, 1.707, 11.96], [8.383, 5.905, 6.227], [7.542, 0.557, 8.001], [5.347, 9.317, 7.753], [9.937, 8.491, 6.017], [5.214, 8.133, 8.868], [2.143, 9.734, 5.942], [5.992, 8.92, 16.245], [0.902, 8.153, 14.33], [3.885, 8.556, 9.62], [0.274, 10.485, 10.476], [5.153, 6.782, 7.953], [8.458, 3.424, 8.092], [3.201, 2.404, 12.464], [2.932, 2.97, 9.007], [3.926, 10.533, 11.658], [5.375, 6.476, 6.356], [8.245, 7.359, 11.455], [8.534, 5.994, 7.852], [2.591, 8.366, 11.844], [9.028, 3.075, 6.594], [8.374, 3.334, 15.992], [9.796, 4.882, 9.908], [8.937, 9.77, 6.106], [2.922, 6.388, 14.428], [9.098, 7.178, 5.48], [3.725, 9.862, 5.501], [1.899, 6.135, 7.0], [9.918, 0.462, 9.18], [8.52, 4.809, 8.962], [6.974, 6.465, 10.887], [2.922, 4.879, 6.761], [5.168, 9.394, 6.125], [10.449, 7.977, 7.471], [8.364, 8.957, 11.274], [0.84, 8.941, 5.238], [6.104, 7.592, 10.12], [0.435, 3.662, 12.73], [7.95, 9.354, 9.762], [5.143, 4.182, 15.655], [6.382, 10.398, 5.692], [2.355, 1.893, 7.953], [2.436, 8.478, 10.241], [4.04, 2.173, 9.933], [7.212, 1.032, 12.028], [8.192, 1.866, 5.898], [4.211, 1.633, 11.47], [2.261, 3.598, 5.969], [1.675, 7.275, 9.399], [8.988, 4.465, 5.742], [1.411, 6.718, 13.834], [6.901, 5.75, 13.765], [4.224, 2.754, 22.191], [6.85, 1.082, 18.976], [2.935, 4.507, 22.561], [3.907, 1.787, 16.669], [1.559, 4.506, 21.091], [0.437, 9.756, 20.795], [8.216, 6.249, 20.6], [8.211, 9.751, 20.6], [10.672, 1.393, 14.632], [4.221, 9.754, 22.192], [1.181, 6.326, 12.302], [5.69, 6.255, 20.793], [5.375, 8.004, 22.612], [9.446, 1.909, 17.966], [2.963, 9.754, 20.608], [9.455, 4.991, 15.742], [3.783, 3.351, 15.156], [2.306, 4.804, 15.911], [4.425, 10.766, 17.955], [8.181, 8.003, 22.553], [8.332, 9.445, 17.48], [2.047, 10.458, 13.461], [1.558, 8.007, 21.093], [7.155, 4.512, 18.773], [2.93, 1.004, 22.563], [2.591, 9.711, 17.979], [1.487, 8.258, 19.008], [4.227, 6.254, 22.189], [9.569, 7.653, 18.882], [6.81, 4.506, 21.086], [0.669, 5.571, 14.773], [10.622, 8.007, 22.616], [5.377, 4.505, 22.614], [2.933, 8.007, 22.564], [0.59, 1.253, 11.377], [2.466, 0.471, 16.181], [9.47, 9.754, 22.184], [2.967, 6.258, 20.608], [0.439, 2.757, 20.795], [5.686, 9.756, 20.796], [2.748, 3.0, 17.528], [9.471, 2.755, 22.185], [6.369, 9.875, 18.032], [1.336, 1.951, 12.986], [5.373, 1.006, 22.616], [0.794, 2.722, 18.206], [8.18, 1.007, 22.549], [10.62, 1.005, 22.613], [0.805, 9.983, 15.099], [1.204, 4.463, 19.08], [8.182, 4.508, 22.562], [0.575, 9.518, 17.052], [6.803, 1.006, 21.084], [8.213, 2.763, 20.601], [9.955, 9.578, 18.692], [0.442, 6.257, 20.8], [10.624, 4.504, 22.615], [1.312, 0.798, 18.896], [1.556, 1.006, 21.091], [9.471, 6.253, 22.187], [7.942, 1.682, 13.307], [8.269, 6.736, 16.411], [6.805, 8.006, 21.083], [6.66, 7.996, 18.906], [4.448, 7.596, 15.357], [6.423, 7.16, 14.482], [7.14, 0.973, 16.418], [2.965, 2.752, 20.609], [0.703, 6.337, 18.58], [5.687, 2.756, 20.795], [7.553, 2.632, 17.909], [3.43, 8.4, 16.807], [5.654, 3.118, 16.792], [8.593, 1.444, 15.124], [0.617, 3.687, 16.355], [9.62, 5.309, 17.796], [9.918, 9.43, 11.409], [7.809, 8.475, 15.593], [0.757, 4.758, 11.172], [1.93, 6.217, 17.119], [4.535, 5.578, 16.218], [6.137, 4.479, 14.443], [7.91, 6.374, 18.477], [9.158, 9.842, 14.935]]}, "run_times": ["melt and quench of 2 cells with the learned potential PET-MAD, 64 runs (156 atoms): 1,876 to 5,556 s each on 4 vCPUs (AMD EPYC, Intel Xeon).", "r²SCAN relaxation, 128 runs (156 atoms): 100 to 693 s each on 16 vCPUs (AMD EPYC, Intel Xeon).", "HSE06 single point, 4 runs (156 atoms): 367 to 879 s each on 16 vCPUs (AMD EPYC, Intel Xeon)."]}